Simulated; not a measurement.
{"formula": "Zn2Si2As3P", "space_group": "C2", "property": "surface energy and band edges", "of": {"face": "(1 1 0)", "terminations": ["half a plane of Zn, with As at 0.75 Å beneath it as cut", "half a plane of Zn, with As at 0.55 Å beneath it as cut"]}, "method": {"name": "r²SCAN on a slab, with HSE06 for the band edges that are marked so", "program": "dft", "known_error": "In our tests on ten faces, ionisation energies were on average 0.4 eV off in HSE06 and 0.8 in r²SCAN, and up to 1.1 and 1.7 too low (MgO), and seven faces' affinities 0.3 and 0.4 eV off on average, and up to 0.9 and 1.2; the surface energy is untested."}, "notes": ["The band edges given are the crystal's own.", "Broken Si–As bonds may be left dangling, and a face that rebonds can have a far lower energy and other band edges.", "The surface stress is rough: in our test on one face of a metal, it went from 0.8 to 1.9 N/m with the mesh and the thickness.", "The cut leaves half of one plane on each side, and a face that ends in a whole plane can have very different values.", "The cut breaks 7.4 Zn–As (2.44 to 2.46 Å), 3.0 Si–As (2.36 Å) and 1.5 Zn–P (2.37 Å) bonds per nm², for the two new faces together.", "The slab's two sides differ, so its energy and stress are their means, and any pair of numbers is in the order of the terminations.", "The slab is bare and stoichiometric. A learned potential (PET-OMat) chose its cut and starting positions, from which r²SCAN relaxed it, with its middle held. A reconstruction may have been missed.", "The remaining notes are on the crystal's structure and ground state.", "The gap in r²SCAN is typically 20 to 30% too narrow, by our tests."], "caution": "Some of these results are doubtful; see the notes after them.", "values": {"mean_surface_energy_J_per_m2": 1.04, "ionisation_energy_eV": [5.3, 4.9], "electron_affinity_eV": [3.87, 3.48], "ionisation_energy_hse06_eV": [5.55, 5.02], "electron_affinity_hse06_eV": [3.76, 3.24], "work_function_eV": [4.9, 4.51], "mean_tensile_surface_stress_averaged_over_directions_N_per_m": 0.7, "outer_atoms_move_out_from_slab_middle_A": [{"Zn": -0.78}, {"Zn": -0.8}]}, "structure": {"cell": {"a": 12.112, "b": 5.557, "c": 5.537, "beta": 116.85}, "sites": [["Zn", "4c", 0.1212, 0, 0.8621], ["Si", "4c", 0.1232, 0.514, 0.3786], ["As", "2a", 0, 0.2726, 0], ["As", "4c", 0.2499, 0.7599, 0.2611], ["P", "2b", 0, 0.74, 0.5]], "relaxed_in": "r²SCAN", "starting_structure": "a calculated one from the Materials Project", "slab": {"atoms": 80, "thickness_A": 24.7, "surface_cell": {"a": 6.66, "b": 10.32, "gamma": 101.8}}}, "ground_state": {"method": "r²SCAN", "program": "dft", "energy_above_hull_meV_per_atom": 4, "magnetic_order": "none"}, "notes_on_the_results": {"notes": ["The slab has no gap, because its faces have states of their own or charge passes between them. Moments or a larger reconstruction could open a gap and lower the energy.", "HSE06 was run on a mesh that is coarse for a slab with no gap, so its band edges are less sure.", "Another cut of this face, which the learned potential puts about as low or lower, wasn't calculated to the end or failed a check."]}, "run_times": {"this_property": ["The learned potential PET-OMat, first guess at the structure, which DFT may not use (8 atoms): 10 s on 4 vCPUs (Intel Xeon).", "The learned potential PET-OMat, screening and relaxations of candidate slabs, 3 runs (at most 128 atoms): from 73 s (1 face) to 4.6 min (15 faces) on 16 vCPUs (AMD EPYC), summing to 7.2 min.", "r²SCAN single point, 24 runs: from 17 s (24 atoms, 12 k-points, cell with vacuum) to 6.1 min (80 atoms, 54 k-points, cell with vacuum) on 16 vCPUs (AMD EPYC), summing to 37 min.", "r²SCAN single point, 6 runs: from 13 s (8 atoms, 84 k-points) to 22 s (24 atoms, 4 k-points, cell with vacuum) on 4 vCPUs (AMD EPYC), summing to 1.8 min.", "r²SCAN relaxation in a fixed cell, 9 runs (cell with vacuum): from 23 s (24 atoms, 9 k-points, 5 steps) to 6.1 min (80 atoms, 24 k-points, 6 steps) on 16 vCPUs (AMD EPYC), summing to 14 min.", "r²SCAN single point with band energies, 3 runs (cell with vacuum): from 51 s (40 atoms, 12 k-points, bands at 20 k-points) to 2.4 min (64 atoms, 18 k-points, bands at 18 k-points) on 16 vCPUs (AMD EPYC), summing to 4.2 min.", "r²SCAN single point with band energies, 2 runs (8 atoms, bands at 1 k-point): 10 s (50 k-points) and 13 s (5×5×5 k-mesh) on 4 vCPUs (AMD EPYC).", "HSE06 single point with band energies (8 atoms, 5×5×5 k-mesh, bands at 3 k-points): 41 s on 16 vCPUs (AMD EPYC).", "HSE06 single point, 4 runs (cell with vacuum): from 2.4 min (24 atoms, 4 k-points) to 70 min (48 atoms, 8 k-points) on 16 vCPUs (AMD EPYC), summing to 91 min.", "Together these used 41 vCPU-hours.", "These runs were for 6 cuts of its faces together."]}}